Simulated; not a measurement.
{"formula": "BaY4Au5", "space_group": "P4/mmm", "property": "electric field gradients and quadrupole couplings", "method": {"name": "r²SCAN", "program": "dft", "known_error": "These runs use's own PAW data, which differ from the ground state's."}, "notes": ["The gradients are for atoms at rest. Vzz is the tensor's principal value of largest size. A coupling is the size of eQVzz/h, for the isotope's tabulated quadrupole moment Q (Stone, IAEA, INDC(NDS)-0833, 2021). A site's number counts its element's sites in the structure's order.", "Spin–orbit coupling is left out, which can move the gradients at and beside Au. In our tests it moved some heavy elements' by next to nothing, and Bi's in Bi₂Se₃ by over half."], "caution": "Some of these results are doubtful; see the notes after them.", "values": {"sites": {"Ba": {"Vzz_1e21_V_per_m2": -14.5, "asymmetry": 0.0, "isotope": "137Ba", "quadrupole_coupling_size_MHz": 82.8, "highest_NQR_line_MHz": 41.4}, "Y1": {"Vzz_1e21_V_per_m2": 2.12, "asymmetry": 0.0}, "Y2": {"Vzz_1e21_V_per_m2": 0.69, "asymmetry": 0.0}, "Au1": {"Vzz_1e21_V_per_m2": 1.87, "asymmetry": 0.0, "Vzz_axis": "along c", "isotope": "197Au", "quadrupole_coupling_size_MHz": 24.7, "highest_NQR_line_MHz": 12.3}, "Au2": {"Vzz_1e21_V_per_m2": -4.01, "asymmetry": 0.0, "Vzz_axis": "along c (towards a neighbouring Au)", "isotope": "197Au", "quadrupole_coupling_size_MHz": 53.1, "highest_NQR_line_MHz": 26.5}, "Au3": {"Vzz_1e21_V_per_m2": -5.3, "asymmetry": 0.0, "Vzz_axis": "along c (towards a neighbouring Au)", "isotope": "197Au", "quadrupole_coupling_size_MHz": 70.1, "highest_NQR_line_MHz": 35.1}}}, "structure": {"cell": {"a": 3.638, "c": 18.48}, "sites": [["Ba", "1a", 0, 0, 0], ["Y", "2g", 0, 0, 0.212], ["Y", "2g", 0, 0, 0.4042], ["Au", "1d", 0.5, 0.5, 0.5], ["Au", "2h", 0.5, 0.5, 0.1287], ["Au", "2h", 0.5, 0.5, 0.3082]], "relaxed_in": "r²SCAN", "starting_structure": "a calculated one from the Alexandria database"}, "ground_state": {"method": "r²SCAN", "program": "dft", "energy_above_hull_meV_per_atom": 53, "magnetic_order": "none"}, "notes_on_the_results": {"notes": ["By Löwdin's projections in the DFT code, Au1's d orbitals hold 9.61 electrons, and dxy + dx²−y² − (dxz + dyz)/2 − dz² is −0.01, with z along the axis of Vzz; Au2's d orbitals hold 9.62 electrons, and dxy + dx²−y² − (dxz + dyz)/2 − dz² is 0.00, with z along the axis of Vzz; Au3's d orbitals hold 9.60 electrons, and dxy + dx²−y² − (dxz + dyz)/2 − dz² is 0.00, with z along the axis of Vzz. These counts move charge from anions to cations, so they compare only between sites with like neighbours, and to about 0.03 electron. A positive imbalance makes Vzz more positive, but uneven p orbitals, which aren't counted, often outweigh it.", "The gradient at Au1, Au2 and Au3 is less sure than the known error says. Those of linear gold(I) were 11 to 38% too small, and those of square-planar gold(III) up to 1.9 mm/s off, most of all where the measured one is near zero.", "At Ba, Y1 and Y2, a coarser mesh of k-points may change the gradient by up to a quarter, or by 0.04 × 10²¹ V/m² where it is small."]}, "run_times": {"this_property": ["r²SCAN single point with electric field gradients (10 atoms, 1,536 k-points): 3.2 min on 4 vCPUs (Intel Xeon).", "r²SCAN single point with electric field gradients on a coarser k-mesh as a check (10 atoms, 784 k-points): 42 s on 4 vCPUs (Intel Xeon).", "r²SCAN single point (10 atoms, 392 k-points): 56 s on 4 vCPUs (Intel Xeon).", "Together these used 19 vCPU-minutes."]}}